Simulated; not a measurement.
{"material": "A free film of monoclinic (P2₁/c) ZrO2 with (010) faces, 6 layers of cations thick, at its crystal's own lattice, with 1 × (3 O replaced by 2 N) on each face of the cell", "series": ["A free film of monoclinic (P2₁/c) ZrO2 with (010) faces, 6 layers of cations thick, at its crystal's own lattice, with both faces ended alike. What changes is the ending.", "A free film of ZrO2 with faces that come from the fluorite cube's {100}, 6 layers of cations thick, at its crystal's own lattice, with 1 × (3 O replaced by 2 N) on each face of the cell. What changes is the phase and its face.", "A free film of a compound in the phase monoclinic (P2₁/c) with (010) faces, 6 layers of cations thick, at its crystal's own lattice, with 1 × (3 O replaced by 2 N) on each face of the cell. What changes is the compound."], "method": "Plane-wave PAW DFT in VASP 6.6.1, with static nuclei and a 600 eV cutoff, on a neutral periodic film of Zr12O18N4 with 14 Å of vacuum and a dipole correction. It was cut from the crystal's r²SCAN+rVV10 structure (indexed on a cell of 5.130, 5.234 and 5.291 Å at 90.0°, 99.1° and 90.0°), with a face of 5.130 × 5.291 Å at 80.9°. Energies are on a 2×2 k-mesh that is shifted off Γ. Levels are on a 2×2 one with Γ, which can miss a band's edge, and so are HSE06's energies, as differences from r²SCAN+rVV10's. One-shot HSE06 is HSE06's energy and levels on r²SCAN+rVV10's orbitals, without self-consistency. There is no vibrational energy, substrate or electrode. The learned potential PET-MAD, with an electrostatic term of ours, relaxed 634 arrangements of a face on 1 cut of the crystal, with the inside held, and then 39 whole films. It also relaxed 3 starts made from the forms that like films take at another thickness or strain, in a smaller cell or in a like compound. This film comes from such a start. With steps from PET-MAD, r²SCAN+rVV10 relaxed 4 structures, and this is the lowest that keeps the phase. The others ended +0.22, +0.44 and +0.60 eV from it. No larger cell was searched, and no other phase unless this film or a like one fell into it. Every atom was free, with no symmetry. The other functionals' values are single points on that structure and on its crystal's. By our own marks, a film keeps its phase if at most a twentieth of its middle layers' bonds break, as few are new, and as vectors they lie within 0.42 Å of the crystal's on average. A bond that moves by over 1.2 Å counts as broken.", "known_errors": ["We have no measured energy for this sort of ending.", "The crystals' ionisation energies in HSE06, one-shot or self-consistent, against 9 from photoemission on oxides and GaN: 7% off on average (our mark is 10%), and 3 are too large in size; the changes between them are 71% off (mark 50%), and 24 of 27 go the right way. This missed our marks.", "A search with twice the effort, from another seed, found a lower form, by over 0.02 J/m², in 3 of 34 films with an ending or moved ions that keep their phase. The largest gain was 0.09 J/m², or 8% of their mean surface energy.", "The records give the forms so found, but a film with no such start may have missed as much.", "In PBEsol, Quantum ESPRESSO's energies for each area differ from VASP's by 1.1% on average, in 82 of our bare films.", "On average over the 319 of our bare ZrO2 films that had both, one-shot HSE06 differs from self-consistent HSE06 by 0.2% in the energy for each area, +0.05 eV (+0.6%) in the ionisation energy and +0.12 eV (+2.4%) in the gap."], "thickness_at_the_crystal's_density_nm": 1.57, "r²SCAN+rVV10_phase": "Of the 42 bonds that its middle has as cut, it has broken 0, and it has made 0 new. As vectors they lie 0.13 Å from the crystal's. The coordination there is 6.7. So it keeps its phase.", "energies": {"about": "The film's energy over that of its crystal and the gases, for the area of its two faces, so it's their mean. The cell takes up 4 NH3 and gives off 6 H2O, as free molecules at 0 K.", "surface_energy_J_per_m2": {"r²SCAN+rVV10": 5.155, "r²SCAN": 4.912, "PBEsol": 4.433, "LDA": 4.831, "one-shot HSE06": 4.547, "HSE06": 4.549, "spread_as_percent_of_the_main_value": 14}, "the_compound's_usual_phase": "monoclinic (P2₁/c)", "the_film's_energy_over_that_phase's_crystal_and_the_gases_meV_per_cation": {"r²SCAN+rVV10": 1436.9, "r²SCAN": 1369.4, "PBEsol": 1235.8, "LDA": 1346.7, "one-shot HSE06": 1267.7, "HSE06": 1268.2}, "coverage": "3.73 × (3 O replaced by 2 N) per nm²", "energy_of_the_change_from_the_bare_film_eV": {"for": "each (3 O replaced by 2 N)", "r²SCAN+rVV10": 5.942, "r²SCAN": 5.895, "PBEsol": 5.188, "LDA": 5.437, "one-shot HSE06": 5.44, "HSE06": 5.441, "methods_agree_on_the_sign": "yes"}}, "r²SCAN+rVV10_stress": {"about": "The film's stress beyond its crystal's, as the mean of its two faces. It's positive where a face would shrink, and x is along the cell's first axis.", "surface_stress_N_per_m": {"xx": -5.31, "yy": -2.76, "xy": 2.83}}, "levels_eV": {"the_top's_vacuum_over_the_bottom's": {"r²SCAN+rVV10": 0.0, "r²SCAN": 0.0, "PBEsol": 0.0, "LDA": 0.0, "HSE06": 0.0}, "about_the_edges": "Against the vacuum beside each face. The film's own edges are its last filled and first empty levels, wherever in the film they lie. The crystal's edges are those of the bulk, placed by the mean potential at the middle layers' cations, so they leave out surface states and confinement.", "the_film's_own_edges": {"r²SCAN+rVV10": {"top": {"ionisation_energy": 5.57, "electron_affinity": 2.7}, "bottom": {"ionisation_energy": 5.57, "electron_affinity": 2.7}, "gap": 2.87}, "one-shot HSE06": {"top": {"ionisation_energy": 6.12, "electron_affinity": 2.42}, "bottom": {"ionisation_energy": 6.12, "electron_affinity": 2.42}, "gap": 3.7}, "HSE06": {"top": {"ionisation_energy": 6.02, "electron_affinity": 2.4}, "bottom": {"ionisation_energy": 6.02, "electron_affinity": 2.4}, "gap": 3.62}}, "the_crystal's_edges": {"r²SCAN+rVV10": {"top": {"ionisation_energy": 6.13, "electron_affinity": 1.99}, "bottom": {"ionisation_energy": 6.13, "electron_affinity": 1.99}, "gap": 4.14}, "one-shot HSE06": {"top": {"ionisation_energy": 6.86, "electron_affinity": 1.55}, "bottom": {"ionisation_energy": 6.86, "electron_affinity": 1.55}, "gap": 5.31}, "HSE06": {"top": {"ionisation_energy": 6.7, "electron_affinity": 1.48}, "bottom": {"ionisation_energy": 6.7, "electron_affinity": 1.48}, "gap": 5.22}}, "change_in_the_crystal's_ionisation_energy_from_the_bare_film_as_the_faces'_mean": {"r²SCAN+rVV10": -1.95, "one-shot HSE06": -1.95, "HSE06": -2.13, "methods_agree_on_the_sign": "yes"}}, "r²SCAN+rVV10_structure": {"about": "Coordinations are Hoppe's effective ones, with their weighted bond lengths. An anion's charge is Bader's, with its hydrogens'. A face's anions are those down to 1.2 Å under its outer layer of cations.", "space_group_within_0.05_A": "Pc", "its_cut_leaves_two_like_faces": true, "the_crystal": {"coordination": 6.7, "bond_A": 2.143, "bader_charge_e": 2.67, "anions": ["4 O on 3 cations at 2.10 Å, -1.31 e", "4 O on 4 cations at 2.21 Å, -1.36 e"]}, "layers_of_cations_from_the_top": {"coordination": [4.8, 6.9, 6.7, 6.7, 6.9, 4.8], "bond_A": [2.054, 2.186, 2.144, 2.144, 2.186, 2.054], "bader_charge_e": [2.39, 2.6, 2.67, 2.67, 2.59, 2.39]}, "spacings_between_them_A": [2.165, 2.631, 2.612, 2.631, 2.165], "their_changes_from_the_crystal's_percent": [-17.3, 0.5, -0.2, 0.5, -17.3], "each_face's_anions_and_any_foreign_ones_inside": {"top": ["1 N on 4 cations at 2.16 Å, -1.71 e", "1 O on 2 cations at 2.00 Å, -1.28 e", "2 O on 4 cations at 2.21 Å, -1.39 e"], "bottom": ["1 N on 4 cations at 2.16 Å, -1.71 e", "1 O on 2 cations at 2.00 Å, -1.28 e", "2 O on 4 cations at 2.21 Å, -1.39 e"], "inside": ["2 N on 4 cations at 2.14 Å, -1.55 e"]}, "cell_A": [[5.13, 0.0, 0.0], [0.84, 5.224, 0.0], [0.0, 0.0, 28.9]], "fractional_positions": {"O": "0.9996 0.0050 0.7576; 0.9932 0.5098 0.6929; 0.4956 0.5049 0.6768; 0.0867 0.6129 0.6054; 0.5435 0.9884 0.5930; 0.5769 0.4848 0.5880; 0.0761 0.1426 0.5742; 0.9269 0.8221 0.5177; 0.4501 0.5116 0.5004; 0.4502 0.0116 0.4996; 0.9269 0.3221 0.4823; 0.0761 0.6425 0.4258; 0.5768 0.9847 0.4120; 0.5435 0.4883 0.4070; 0.0866 0.1128 0.3946; 0.4955 0.0047 0.3232; 0.9931 0.0095 0.3071; 0.9992 0.5044 0.2424", "Zr": "0.7717 0.2212 0.7118; 0.2223 0.7976 0.7104; 0.7369 0.7307 0.6398; 0.2708 0.2602 0.6326; 0.2810 0.7759 0.5524; 0.7287 0.2078 0.5379; 0.7287 0.7077 0.4621; 0.2810 0.2758 0.4476; 0.2707 0.7601 0.3674; 0.7368 0.2305 0.3602; 0.2221 0.2973 0.2896; 0.7715 0.7210 0.2882", "N": "0.5006 0.0055 0.6882; 0.9974 0.0192 0.6633; 0.9972 0.5190 0.3367; 0.5004 0.5053 0.3118"}}, "run_times": ["a crystal's r²SCAN+rVV10 relaxation in VASP, with steps from PET-MAD, 10 runs (12 to 24 atoms): 274 to 1,537 s each on 16 vCPUs (AMD EPYC, Intel Xeon).", "a search of the faces with the learned potential PET-MAD, 5 runs (34 to 36 atoms): 97 to 183 s each on 16 vCPUs (AMD EPYC, Intel Xeon).", "a film's r²SCAN+rVV10 relaxation in VASP, with steps from PET-MAD, 5 runs (34 to 36 atoms): 477 to 1,385 s each on 16 vCPUs (AMD EPYC, Intel Xeon).", "relaxations with the learned potential PET-MAD, 4 runs (34 to 36 atoms): 22 to 37 s each on 8 vCPUs (AMD EPYC, Intel Xeon).", "a film's single points in VASP, in r²SCAN+rVV10, r²SCAN, PBEsol and the LDA, with Bader's charges by critic2, 2 runs (34 to 36 atoms): 552 to 622 s each on 16 vCPUs (AMD EPYC).", "a film's one-shot HSE06 single point in VASP, after one in r²SCAN+rVV10, 2 runs (34 to 36 atoms): 327 to 340 s each on 16 vCPUs (AMD EPYC, Intel Xeon).", "a film's HSE06 single point in VASP, after one in r²SCAN+rVV10, 2 runs (34 to 36 atoms): 2,090 to 2,436 s each on 32 vCPUs (AMD EPYC).", "a crystal's single points in VASP, in r²SCAN+rVV10, r²SCAN, PBEsol and the LDA, with Bader's charges by critic2 (12 atoms): 173 s on 8 vCPUs (AMD EPYC).", "a crystal's one-shot HSE06 single point in VASP, after one in r²SCAN+rVV10, 2 runs (12 atoms): 112 to 197 s each on 8 vCPUs (AMD EPYC).", "a crystal's HSE06 single point in VASP, after one in r²SCAN+rVV10 (12 atoms): 1,066 s on 16 vCPUs (AMD EPYC).", "a crystal's single points in VASP, in r²SCAN+rVV10, r²SCAN, PBEsol and the LDA, with Bader's charges by critic2 (12 atoms): 179 s on 16 vCPUs (AMD EPYC).", "a crystal's HSE06 single point in VASP, after one in r²SCAN+rVV10 (12 atoms): 1,148 s on 32 vCPUs (AMD EPYC).", "a crystal's r²SCAN+rVV10 relaxation in VASP, with steps from PET-MAD, 2 runs (12 atoms): 330 to 446 s each on 8 vCPUs (Intel Xeon).", "a molecule's r²SCAN+rVV10 relaxation in VASP, and its single points in the other functionals, 2 runs (3 to 4 atoms): 344 to 457 s each on 16 vCPUs (AMD EPYC, Intel Xeon)."]}